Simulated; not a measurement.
{"property": "how strain changes a hop's barrier", "host": "zinc-blende InP", "formula": "InP", "defect": "an interstitial C", "symbol": "C_i", "method": "Plane-wave PAW DFT, in a supercell of 256 sites with one k-point away from Γ, Gaussian smearing of 0.01 eV and no symmetry, at 0 K and without vibrations, dispersion or spin–orbit coupling. The starts are the lowest form and the highest saddle of the lowest path for long-range travel that a search with elastic bands had found in r²SCAN, without strain and with an older build. r²SCAN relaxed the atoms to 0.005 eV/Å without strain, and to 0.01 at each strain of the series. The saddle, to twice those forces, came from a minimum-mode search that tested its curvature and order once but not its ends, and was mostly followed by relaxations across that mode and our own Newton steps along it. HSE06 and PBEsol each moved the atoms again, without strain. Each method has its own lattice and elastic constants, and its cutoff's middle is 450 eV in r²SCAN, 390 eV in HSE06 and 390 eV in PBEsol. Each relaxed cell was searched for lower electronic states. A strained one starts from the unstrained structure and magnetic order, so another form may come lower under strain. Dipoles come from the stress less the perfect supercell's, averaged over the defect's own symmetry. Charged formation energies have Kumagai and Oba's correction, with r²SCAN's static permittivity and its slope in the strain. Their dipoles take the band edge's own slope, in place of the program's estimated offset. A barrier is a plain difference of energies.", "known_error": "This kind missed its check against measurements. The main methods missed five measured migration volumes, all small, by 93% of their mean size on average. Only one was in a host with a gap, germanium, where r²SCAN has the right sign but over twice the size. No saddle's anisotropy was checked. A migration volume can depend on the supercell's size, mostly in oxides and Ge. In r²SCAN a larger supercell changed 13 of 77 migration volumes by over 10% and 0.5 Å³, with a median of 19% among those. Ten of them were among the 32 in oxides, and two among the five in Ge.", "definitions": "Strain and stress are positive in tension. The conventional cell's a lies along x and its b in the plane of x and y, and tensors are listed as xx, yy, zz, yz, xz and xy. The elastic dipole is minus the formation energy's slope in the strain, with the atoms' chemical potentials fixed. The relaxation volume is that energy's slope in the pressure, where 1 Å³ is 6.24 meV/GPa. It's the crystal's change of volume at a fixed number of sites. An atom's listed neighbours are only its nearest, and may leave out bonds that are over about a tenth longer. A charged defect's values depend on where its electrons go, and have the Fermi level tied to the valence band's top unless they name the conduction band. Where a strain splits either edge, dipoles and slopes take its mean. The barrier is the saddle's energy over the lowest form's, which needn't lie beside it, and leaves out the defect's formation. The migration dipole is the saddle's less the mean over the lowest form's orientations, and a positive migration volume means that pressure raises the barrier. Under biaxial strain the crystal is a film on the named plane with a free face, and under uniaxial stress a bar along the named direction with free sides, both by linear elasticity. Slopes are for the printed orientation under each equivalent plane or direction. The series takes at each sign the one that lowers the energy most, as if the defect could turn, and does so for the form and the saddle separately, so it gives the easiest copy of this hop, which needn't be enough for long-range travel. The barrier's slopes hold only while a strain splits the lowest form's orientations by less than kT.", "notes": ["Another form lay within 0.15 eV of the lowest, and could fall below it under strain.", "Another path's top lay within 0.15 eV of this saddle, and could come lower under strain.", "This charge needn't be the stable one at a given Fermi level."], "host_crystal": {"space_group": "F-43m", "a_b_c_Å": {"r²SCAN": [5.907, 5.907, 5.907], "HSE06": [5.902, 5.902, 5.902], "PBEsol": [5.878, 5.878, 5.878]}, "volume_per_atom_Å3": {"r²SCAN": 25.76, "HSE06": 25.7, "PBEsol": 25.39}, "bulk_modulus_GPa": {"r²SCAN": 68, "HSE06": 69, "PBEsol": 67}, "elastic_constants_in_r²SCAN_GPa": {"C11": 98, "C12": 53, "C44": 46}, "band_gap_eV": {"r²SCAN": 1.03, "HSE06": 1.36, "PBEsol": 0.57}, "gap_under_pressure_meV_per_GPa": {"r²SCAN": 85.5, "HSE06": 88.5, "PBEsol": 80.2}}, "lowest_form": {"charge": 2, "net_spin_μB": 0, "structure_in_r²SCAN": {"point_group_within_0.04_Å": "3m", "in_words": "One C has 1 P at 1.59 Å and 1 In at 2.21 Å, and lies 0.52 Å from a site of P, which in the perfect crystal has 4 neighbours at a mean 2.56 Å. One P lies between the sites, with 1 C at 1.59 Å. The host's other largest moves are In by 0.48 Å, In by 0.48 Å and In by 0.48 Å.", "nearest_atoms_Å": ["P 0.46 0.46 -0.46", "C -0.46 -0.46 0.46", "In -1.73 -1.74 1.74", "In 1.58 1.58 1.94", "In 1.58 -1.94 -1.58", "In -1.94 1.58 -1.58"]}, "Bader_charges_and_volumes_in_r²SCAN": "C -1.50 e and 22.7 Å³; P +0.81 e and 21.3 Å³; the perfect host's In +0.98 e and 21.6 Å³; the perfect host's P -0.98 e and 30.0 Å³", "elastic_dipole_eV": {"r²SCAN": [10.3, 10.3, 10.3, 0.1, 0.1, -0.1], "HSE06": [10.3, 10.3, 10.3, 0.4, 0.4, -0.4], "PBEsol": [8.8, 8.8, 8.8, 0.5, 0.5, -0.5]}, "relaxation_volume_Å3": {"r²SCAN": 24.3, "HSE06": 23.9, "PBEsol": 21.0}, "relaxation_volume_with_the_Fermi_level_at_the_conduction_band_Å3": {"r²SCAN": 51.6, "HSE06": 52.2, "PBEsol": 46.7}}, "saddle": {"charge": 2, "net_spin_μB": 0, "structure_in_r²SCAN": {"point_group_within_0.04_Å": "m", "in_words": "One C lies between the sites, with 1 P at 1.65 Å and 1 In at 2.11 Å. One In has 1 C at 2.11 Å and 2 P at 2.46 Å, and lies 0.90 Å from a site of In, which in the perfect crystal has 4 neighbours at a mean 2.56 Å. The host's other largest moves are P by 0.42 Å, P by 0.41 Å, In by 0.39 Å and In by 0.39 Å.", "nearest_atoms_Å": ["In -0.36 -0.92 0.36", "C 0.36 0.92 -0.36", "P 1.35 1.81 -1.35", "P -1.84 -1.80 -1.40", "P 1.40 -1.80 1.84", "P -1.35 1.45 1.35", "In 2.96 3.17 0.36", "In -0.36 3.17 -2.96"]}, "Bader_charges_and_volumes_in_r²SCAN": "C -1.28 e and 19.4 Å³; In +1.03 e and 21.0 Å³", "elastic_dipole_eV": {"r²SCAN": [6.6, 13.7, 6.6, -2.3, 3.4, 2.3], "HSE06": [6.9, 14.1, 6.9, -2.1, 3.8, 2.1], "PBEsol": [6.4, 12.7, 6.4, -2.1, 3.0, 2.1]}, "relaxation_volume_Å3": {"r²SCAN": 21.1, "HSE06": 21.6, "PBEsol": 20.4}, "relaxation_volume_with_the_Fermi_level_at_the_conduction_band_Å3": {"r²SCAN": 48.5, "HSE06": 49.9, "PBEsol": 46.1}}, "hop": {"largest_moves_between_its_ends": "C by (-1.2, 0.0, 1.2) Å, P by (-0.9, -0.4, 0.9) Å and In by (0.1, -0.9, -0.1) Å", "barrier_eV": {"r²SCAN": 1.17, "HSE06": 1.33, "PBEsol": 1.02}, "migration_dipole_eV": {"r²SCAN": [-3.7, 3.4, -3.7, -2.3, 3.4, 2.3], "HSE06": [-3.4, 3.8, -3.4, -2.1, 3.8, 2.1], "PBEsol": [-2.3, 3.9, -2.3, -2.1, 3.0, 2.1]}, "migration_volume_Å3": {"r²SCAN": -3.2, "HSE06": -2.3, "PBEsol": -0.5}, "slopes_of_the_barrier": {"meV_per_%_of_biaxial_strain": {"(0 0 1), (1 0 0)": {"r²SCAN": -37, "HSE06": -41, "PBEsol": -42}, "(0 1 0)": {"r²SCAN": 111, "HSE06": 108, "PBEsol": 90}}, "meV_per_%_of_strain_under_uniaxial_stress": {"[1 1 0], [0 1 -1]": {"r²SCAN": -41, "HSE06": -42, "PBEsol": -42}, "[1 -1 0], [0 1 1]": {"r²SCAN": 4, "HSE06": 2, "PBEsol": 1}, "[1 0 -1]": {"r²SCAN": 90, "HSE06": 92, "PBEsol": 74}, "[1 0 1]": {"r²SCAN": 21, "HSE06": 15, "PBEsol": 14}}}, "classical_rates_with_an_assumed_prefactor_of_1e13_per_s": {"at_400_°C": {"log10_of_hops_per_s": {"r²SCAN": 4.3, "HSE06": 3.1, "PBEsol": 5.4}, "factor_at_1_GPa_of_pressure": {"r²SCAN": 1.4, "HSE06": 1.3, "PBEsol": 1.1}, "range_of_the_methods_in_decades": 2.3}}}, "agreement_of_the_methods": "Each of the defect's volumes and slopes has 3 methods. Of the 10 that aren't close to zero, they agree on every sign, and their range is a median 12% of the largest size.", "series_in_r²SCAN": {"hydrostatic_pressure": {"volume_change_%": [-1.5, 0.0, 1.5], "pressure_GPa": [1.06, 0.0, -0.99], "lowest_form": {"mean_distance_from_C_to_its_1_nearest_P_Å": [1.592, 1.591, 1.59]}, "saddle": {"mean_distance_from_C_to_its_1_nearest_P_Å": [1.652, 1.654, 1.655]}, "barrier_eV": [1.146, 1.166, 1.187]}, "biaxial_strain_on_(0 0 1)_unless_another_is_named": {"strain_%": [-2.0, -1.0, 0.0, 1.0, 2.0], "stress_GPa": [-1.98, -0.96, 0.0, 0.9, 1.75], "volume_change_per_unit_strain": 0.91, "lowest_form": {"mean_distance_from_C_to_its_1_nearest_P_Å": [1.593, 1.592, 1.591, 1.591, 1.59]}, "saddle": {"plane": ["(0 1 0)", "(0 1 0)", null, "(0 0 1)", "(0 0 1)"], "mean_distance_from_C_to_its_1_nearest_P_Å": [1.646, 1.65, 1.654, 1.652, 1.653]}, "barrier_eV": [0.957, 1.058, 1.166, 1.129, 1.093]}, "uniaxial_stress_along_[1 1 0]_unless_another_is_named": {"strain_%": [-1.0, 0.0, 1.0], "stress_GPa": [-0.94, 0.0, 0.91], "volume_change_per_unit_strain": 0.45, "lowest_form": {"direction": ["[1 1 0]", null, "[1 -1 0]"], "mean_distance_from_C_to_its_1_nearest_P_Å": [1.592, 1.591, 1.591]}, "saddle": {"direction": ["[1 0 -1]", null, "[1 1 0]"], "mean_distance_from_C_to_its_1_nearest_P_Å": [1.651, 1.654, 1.653]}, "barrier_eV": [1.082, 1.166, 1.121]}}, "run_times": ["r²SCAN relaxation and search for lower states of the perfect supercell, in the DFT code (256 atoms): 167 s on 32 vCPUs (AMD EPYC).", "r²SCAN relaxation and search for lower states, in the DFT code (257 atoms): 684 s on 32 vCPUs (Intel Xeon).", "r²SCAN relaxations and searches for lower states under strain of the perfect supercell, in the DFT code, 6 runs (256 atoms): 262 to 529 s each on 32 vCPUs (AMD EPYC).", "r²SCAN relaxations and searches for lower states under strain, in the DFT code (257 atoms): 4,555 s on 32 vCPUs (Intel Xeon).", "r²SCAN saddle search and search for lower states, in the DFT code (257 atoms): 2,185 s on 32 vCPUs (AMD EPYC 9755).", "r²SCAN saddle searches and searches for lower states under strain, in the DFT code (257 atoms): 5,957 s on 32 vCPUs (AMD EPYC 9755).", "HSE06 relaxation and search for lower states of the perfect supercell, in the DFT code (256 atoms): 72 s on one H200.", "HSE06 relaxation and search for lower states, in the DFT code (257 atoms): 75 s on one H100.", "HSE06 saddle search and search for lower states, in the DFT code (257 atoms): 271 s on one H100.", "PBEsol relaxation and search for lower states of the perfect supercell, in the DFT code (256 atoms): 129 s on 32 vCPUs (AMD EPYC).", "PBEsol relaxation and search for lower states, in the DFT code (257 atoms): 237 s on 32 vCPUs (AMD EPYC 9755).", "PBEsol saddle search and search for lower states, in the DFT code (257 atoms): 463 s on 32 vCPUs (AMD EPYC 9755)."]}